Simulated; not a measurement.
{"formula": "C15H6F4Hg2N2O", "space_group": "P2_1", "property": "Bader charges", "method": {"name": "r²SCAN+rVV10, with Bader's analysis of the density", "program": "our DFT code", "known_error": "In our tests on over 100 crystals, our DFT code's and VASP's mean charges of an element differed by 0.01 e in the median, and by about 0.3 e at most, in perchlorates, where our DFT code's match a calculation with all the electrons."}, "notes": ["Sites are numbered by element in the order of the structure's list, and are given only where an element's atoms differ by 0.05 e or more.", "A Bader charge is not an oxidation state: in a salt it's usually smaller, and in an alloy it also counts how the atoms share the space.", "Our own script averages the atoms' charges, and gives any maximum of the density on a bond between two like atoms of a non-metal or metalloid to those atoms.", "The values leave out spin–orbit coupling.", "The remaining notes are on the crystal's structure and ground state.", "In a crystal of molecules, the gap in r²SCAN+rVV10 was typically 35 to 45% narrower than by G₀W₀ in our tests."], "values": {"mean_charges_e": {"Hg": 0.77, "C": 0.31, "O": -1.18, "N": -1.38, "H": 0.08, "F": -0.68}, "charges_of_unlike_sites_e": {"Hg1": 0.8, "Hg2": 0.74, "C1": -0.09, "C2": 0.62, "C3": 0.53, "C4": 0.87, "C5": 0.56, "C6": -0.1, "C7": 0.63, "C8": 0.99, "C9": -0.07, "C10": -0.06, "C11": -0.03, "C12": -0.04, "C13": 0.87, "C14": -0.02, "C15": -0.04}, "mean_basin_volumes_Å3": {"Hg": 25.0, "C": 10.0, "O": 19.1, "N": 20.5, "H": 6.6, "F": 15.3}}, "structure": {"cell": {"a": 7.407, "b": 7.473, "c": 13.559, "beta": 97.84}, "sites": [["Hg", "2a", 0.0523, 0, 0.3383], ["Hg", "2a", 0.2833, 0.4351, 0.3889], ["C", "2a", 0.0355, 0.2056, 0.237], ["C", "2a", 0.0492, 0.9922, 0.8934], ["C", "2a", 0.0619, 0.5157, 0.1966], ["C", "2a", 0.0617, 0.8056, 0.4463], ["C", "2a", 0.0673, 0.6816, 0.855], ["C", "2a", 0.1039, 0.3768, 0.2631], ["C", "2a", 0.1125, 0.8226, 0.9203], ["C", "2a", 0.2872, 0.1267, 0.6977], ["C", "2a", 0.3857, 0.814, 0.7251], ["C", "2a", 0.3912, 0.9909, 0.7594], ["C", "2a", 0.4241, 0.3991, 0.089], ["C", "2a", 0.4321, 0.2223, 0.1232], ["C", "2a", 0.4754, 0.5232, 0.5029], ["C", "2a", 0.4741, 0.6796, 0.7839], ["C", "2a", 0.4878, 0.0334, 0.8527], ["O", "2a", 0.2767, 0.2839, 0.7205], ["N", "2a", 0.0599, 0.7051, 0.5112], ["N", "2a", 0.4099, 0.086, 0.4412], ["H", "2a", 0.2134, 0.076, 0.6265], ["H", "2a", 0.3093, 0.7828, 0.653], ["H", "2a", 0.3497, 0.4305, 0.0167], ["H", "2a", 0.364, 0.1176, 0.077], ["H", "2a", 0.4674, 0.5424, 0.7579], ["H", "2a", 0.5093, 0.6712, 0.122], ["F", "2a", 0.0975, 0.1305, 0.9533], ["F", "2a", 0.1281, 0.6818, 0.2171], ["F", "2a", 0.1315, 0.519, 0.8838], ["F", "2a", 0.2175, 0.7976, 0.0072]], "relaxed_in": "r²SCAN+rVV10", "starting_structure": "a measured one from the Crystallography Open Database"}, "ground_state": {"method": "r²SCAN+rVV10", "program": "our DFT code", "energy_above_hull_meV_per_atom": 440, "magnetic_order": "none"}, "notes_on_the_results": {"notes": ["The basins leave out 3% of the cell, where the density is under 0.001 electrons per bohr³."]}, "run_times": {"this_property": ["Our DFT code, r²SCAN+rVV10 single point with Bader charges (60 atoms, 60 k-points): 1.8 min on 16 vCPUs (Intel Xeon)."]}}